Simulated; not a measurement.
{"formula": "NiRuIr", "space_group": "Ama2", "property": "plasma frequency and Fermi velocity", "method": {"name": "r²SCAN", "program": "The DFT code and BoltzTraP2 26.3.1", "known_error": "In our tests on 28 metals, its plasma frequencies missed the measured ones by 13% in the median and were mostly too high, most of all in the magnets Fe and FeSn, at 1.7 and 2.6 times the measured."}, "notes": ["BoltzTraP2 interpolated the bands from 8653 irreducible k-points. The sums over the Fermi surface are at 300 K, without spin–orbit coupling. The plasma frequency is Drude's, unscreened. All electrons are taken to have one mean free path λ, which isn't calculated. Correlations that make electrons heavier are left out."], "structure": {"cell": {"a": 4.287, "b": 4.529, "c": 7.9}, "sites": [["Ni", "4b", 0.25, 0.1708, 0], ["Ru", "4b", 0.25, 0.1748, 0.3386], ["Ir", "4b", 0.25, 0.1763, 0.6636]], "relaxed_in": "r²SCAN", "starting_structure": "a calculated one from the Alexandria database"}, "values": {"plasma_frequency_eV": 4.71, "rms_fermi_velocity_1e5_m_per_s": 2.97, "resistivity_times_mean_free_path_1e-16_ohm_m2": 7.23, "lowest_plasma_frequency_eV": 3.94, "highest_plasma_frequency_eV": 5.18, "resistivity_times_mean_free_path_along_best_axis_1e-16_ohm_m2": 5.76, "resistivity_times_mean_free_path_along_worst_axis_1e-16_ohm_m2": 10.3}, "ground_state": {"method": "r²SCAN", "program": "dft", "energy_above_hull_meV_per_atom": 66, "magnetic_order": "none"}, "notes_on_the_results": {"notes": ["The plasma frequency is 5.18 eV along a, 4.92 along b and 3.94 along c, with a root mean square of 4.71. On their own k-mesh, these sums have 1.23 states per eV and atom at the Fermi level.", "The resistivity times λ is 5.76 × 10⁻¹⁶ Ω m² along a, 6.94 along b and 10.3 along c, with a harmonic mean of 7.23."]}, "run_times": {"this_property": ["r²SCAN single point with band energies, 5 runs (6 atoms, 640 k-points): from 29 s (bands at 170 k-points) to 60 s (bands at 320 k-points) on 4 vCPUs (Intel Xeon), summing to 3.9 min.", "r²SCAN single point with band energies, 10 runs (6 atoms, 640 k-points): from 20 s (bands at 414 k-points) to 41 s (bands at 1,442 k-points) on 16 vCPUs (Intel Xeon), summing to 5.0 min.", "BoltzTraP2, band interpolation and Boltzmann transport, 4 runs (6 atoms, 8 bands): from 4 s (170 irreducible k-points) to 56 s (2,964 irreducible k-points) on 4 vCPUs (AMD EPYC), summing to 74 s.", "BoltzTraP2, band interpolation and Boltzmann transport (6 atoms, 8 bands, 8,653 irreducible k-points): 4.1 min on 32 vCPUs (AMD EPYC).", "Together these used 3.8 vCPU-hours."]}}